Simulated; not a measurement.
{"formula": "MgZnMnSiO6", "space_group": "Cmce", "property": "orbital make-up of the electronic states", "method": {"name": "r²SCAN+U (U = 1.7 eV on Mn), with Löwdin's projections of the states", "program": "our DFT code", "known_error": "In our tests on eleven compounds of Cr to Ni, VASP's U, which acts on other orbitals than our DFT code's, gave the d states 1 to 9 points more of the valence edge, in one made the lowest empty state another band's, and moved the d states' centre up by up to 0.4 eV and the anion's p down by up to 0.6 in the five where those were compared, while another choice of orbitals often changes a share by 10 to 60% of itself."}, "notes": ["Our DFT code projects the states on free atoms' orbitals, made orthogonal by Löwdin's method, and our own script averages over energy, so counts and shares are approximate.", "A shell's centre is the mean energy of the middle 80% of its filled states, over all its element's atoms, and its marks are the means around their 10% and 90% points. Its count includes its share of the bonds, so a formally empty shell has one too.", "What a shell has below the lowest energy that is counted, as in the 2s bands of N, O and F, is left out, so its count can be short.", "In our tests against measurement (in arXiv:1505.05245 and arXiv:2007.11150), r²SCAN put the d states of Zn and Cd 1.6 to 3.2 eV too high.", "Energies are from the valence-band top, and states are counted down to −12 eV, or −17 for Zn 3d. A shell may have gaps between its marks, so its centre is a mean and needn't be a level. Weight in a distant band can pull a mark far out, and the centre too.", "The U lowers the filled states of the shell that it acts on and raises the empty ones, so these figures depend on its size.", "The shares of the highest filled and the lowest empty state are means over any states that are degenerate with them. Those within 0.3 eV can differ, since a flatter band nearby can outweigh that state.", "The rest of the states lies in shells that aren't named, such as most elements' outer s, or in no orbital, as between the atoms. Most metals' empty p shells aren't projected on, so their neighbours' counts and shares take in part of that weight.", "The remaining notes are on the crystal's structure and ground state.", "In our tests on oxides, the gap in r²SCAN with a U missed measured ones by 0.5 eV on average, and was about as often too wide as too narrow.", "r²SCAN+U can choose the wrong magnetic order, or give one to a crystal that really has none."], "caution": "The crystal's structure or ground state is in some doubt; see the notes after the results.", "structure": {"cell": {"a": 5.898, "b": 8.234, "c": 17.515}, "sites": [["Mg", "8c", 0.25, 0.25, 0], ["Zn", "8e", 0.25, 0.1148, 0.25], ["Mn", "8f", 0, 0.0142, 0.5839], ["Si", "8f", 0, 0.1312, 0.8469], ["O", "8d", 0.2938, 0, 0], ["O", "8f", 0, 0.2244, 0.5767], ["O", "8f", 0, 0.2438, 0.4191], ["O", "8f", 0, 0.2585, 0.2698], ["O", "16g", 0.2302, 0.0166, 0.8445]], "relaxed_in": "r²SCAN+U (U = 1.7 eV on Mn)", "starting_structure": "a calculated one from the Materials Project"}, "values": {"filled_shells": {"Zn 3d": {"electrons_per_atom": 9.9, "centre_eV": -4.34, "lower_mark_eV": -5.6, "upper_mark_eV": -2.0}, "Mn 3d": {"electrons_per_atom": 4.8, "centre_eV": -3.59, "lower_mark_eV": -5.6, "upper_mark_eV": -0.9}, "Si 3p": {"electrons_per_atom": 0.9, "centre_eV": -4.59, "lower_mark_eV": -6.0, "upper_mark_eV": -2.0}, "O 2p": {"electrons_per_atom": 5.2, "centre_eV": -2.8, "lower_mark_eV": -5.8, "upper_mark_eV": -0.5}}, "shares_within_0.3_eV_of_the_valence_band_top_percent": {"O 2p": 86, "Mn 3d": 9, "Zn 3d": 2, "the rest": 2}, "shares_within_0.3_eV_of_the_conduction_band_bottom_percent": {"Mn 3d": 54, "O 2p": 38, "Si 3p": 1, "the rest": 7}, "shares_of_the_highest_filled_state_percent": {"O 2p": 83, "Mn 3d": 14, "the rest": 2}, "shares_of_the_lowest_empty_state_percent": {"Mn 3d": 55, "O 2p": 34, "Si 3p": 2, "the rest": 8}, "other_spins_edge_below_the_valence_band_top_eV": 0.09, "other_spins_edge_above_the_conduction_band_bottom_eV": 1.56, "top_and_bottom_have_opposite_spins": false}, "ground_state": {"method": "r²SCAN+U", "program": "our DFT code", "energy_above_hull_meV_per_atom": 100, "magnetic_order": "ferromagnetic", "kind_of_order_is_decided_in_this_method": false}, "notes_on_the_results": {"notes": ["The remaining notes are on the crystal's structure and ground state.", "The magnetic order is undecided, since the lowest states are too close to rank with confidence.", "The gap depends on the order: in r²SCAN+U and on the same k-points, another state, with opposed spins and no net moment, has a gap that is 0.27 eV wider."]}, "run_times": {"this_property": ["Our DFT code, r²SCAN+U single point with density of states (40 atoms, 108 k-points, 576-point k-mesh for the density of states, spin-polarised): 2.8 min on 16 vCPUs (AMD EPYC)."]}}